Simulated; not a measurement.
{"property": "hyperfine couplings of a paramagnetic defect, as ESR and ENDOR would see them", "host": "bixbyite Y₂O₃", "formula": "Y2O3", "defect": "Hf on a site of Y next to a vacancy of O", "symbol": "Hf_Y–v_O", "charge": -2, "spin_S": "1/2", "lies_on": "site 2 of Y's 2 kinds (6 O at a mean 2.28 Å in the crystal)", "method": "Every coupling is calculated by DFT, and not measured, in the plane-wave PAW program VASP 6.6.1 (a patched build), with the tensors as in Szász, Hornos, Marsman and Gali (Phys. Rev. B 88, 075202). Each is under its method's name: the screened hybrid HSE06; DD-PBE0, an unscreened hybrid with a share of 1/ε∞ = 0.267 of exact exchange (with ε∞ from r²SCAN in our DFT code); the meta-GGA r²SCAN; or the GGA PBEsol. With less exact exchange a trapped carrier tends to spread further. The cell has 160 sites, on r²SCAN's lattice from our DFT code, with the Γ point alone, a cutoff of 400 eV and the PAW files Hf_sv, O and Y_sv. The starting structure and the spin came from an earlier search over sites, shapes and spins, in r²SCAN and HSE06 in our DFT code. HSE06 relaxed it at that spin, aiming at forces under 0.05 eV/Å. Each method was then made self-consistent at that one structure and spin, from HSE06's orbitals. The contact term includes VASP's perturbative term for the core's polarisation at O, which VASP finds with a GGA's potential in every method. It leaves out the frozen core's polarisation at Hf and Y. No quadrupole coupling is given for Hf, as the field gradient there depends too much on the PAW file or on spin–orbit coupling. The calculation is scalar-relativistic, with no spin–orbit coupling, and so has no g shift and no orbital term. It has no vibrations either. Nuclear spins, moments and abundances are from EasySpin's table, after Stone (IAEA INDC(NDS)-0658 and 0650).", "lab_check": "Couplings of a host's own d metal, or of a guest like it, with spin in its d shell are hardly checked, and may be as poor as those of other transition metals. For transition-metal guests' own nuclei, the method missed its check against 28 measured couplings: HSE06's median error in a coupling's size was 39%, with 8 within 30%. DD-PBE0's was 39%, r²SCAN's 51% and PBEsol's 48%. Even the 16 d³ and d⁵ ions of V to Fe, which have little orbital moment, were all too small in size in HSE06, by 30 to 57%. The 5 d⁷ and d⁸ ions of Co, Ni and Cu, whose orbital term is left out, were all too large, by 15 to 216%. For nuclei other than transition-metal guests' own, the method passed its check against 73 measured couplings of 45 centres: HSE06's median error in a coupling's size was 7%, with 65 within 30%. DD-PBE0's was 7%, r²SCAN's 10% and PBEsol's 19%. HSE06's median error in 16 measured quadrupole couplings' sizes was 8%, and 58 of 71 centres had the point group of their source's model. Signs weren't checked, and many of the measured values were read from abstracts or from others' tables. Another 8 measured centres have no finished calculation.", "known_error": "In tests in HSE06 on a few centres, the largest coupling of the atom with the most spin changed by up to 7% in a cell twice as large (5 centres, in SiC, AlN, Si₃N₄ and HfO₂), by up to 3% with a higher cutoff and finer grids (9 centres), and by under 1% when relaxed further (10). In the first two of those tests, weaker couplings changed by up to 11% and 6%. All of those were at the Γ point. For five more centres in smaller cells of InGaZnO₄, In₂O₃ and ZnO, three of them at a mean-value point, the higher cutoff and finer grids changed none by over 4%. In narrower gaps the spin reaches further, and the errors are larger: for Se⁺ in Si, in PBEsol, 512 sites on a mesh changed the nearest Si's coupling by about 20%, and a weaker one by over a factor of two. Each PAW file was tested on a few small radicals or free ions, against all-electron X2C in PySCF in the same functional, with the coupling's operator by our own code. Each isotope below has VASP's error in a for the worst test with s-like spin, and for the worst with pure p or d spin, whose a comes from polarisation alone, where there was such a test. Those errors are percentages of the all-electron HSE06 value, and a positive one lies on the side away from zero. With p or d spin, much of r²SCAN's and PBEsol's difference from HSE06 in a is this error in the core's treatment, so b and the atoms' spins compare the functionals more fairly. The field gradients weren't tested in that way. Quadrupole couplings of B, Zn, Ga, Ge and In may be somewhat off. Searching 61 defects again, with three times the random moves, found a lower state at 7 of their 183 stable charges (4%).", "definitions": "Couplings are for H = S·A·I, with the state's whole spin S, and include the sign of the isotope's magnetic moment. The isotropic part a is the contact term. The axial part b is half of the dipolar principal value of largest size, so an axial tensor has a + 2b along its axis and a − b across it. At g = 2, 28.0 MHz splits a line by 1 mT. Vzz is the electric field gradient's principal value of largest size, and η is |Vxx − Vyy|/|Vzz|. In the methods other than HSE06, b and Vzz are from the principal values whose axes lie nearest to HSE06's. An atom's spin is the net spin, in electrons, of all the space that is nearer to it than to any other atom, so a vacancy's is shared among its neighbours. The parts by angular momentum are those within its PAW sphere, which misses much of a diffuse orbital and can take in some of a neighbour's. Places are in Å from the defect's middle. They and the axes are in the Cartesian frame of the primitive cell below. A small v is a vacancy.", "notes": ["In HSE06 the opposed spins add to -0.58, with up to -0.12 on one atom. If that is a further unpaired electron, and not just polarisation, one determinant isn't a pure spin state, and these couplings lack the projection on to one, which can change them by a third or more.", "Spin lies in the d shell of Y. Except in high-spin d⁵ and octahedral d³, the missing orbital term can change its couplings by up to a factor of three, or even their sign."], "structure_in_HSE06": {"in_words": "One Hf lies 0.30 Å from a 6-fold site of Y, with 5 O at 2.08 to 2.27 Å. A 4-fold site of O is empty, 2.56 Å from the Hf.", "atoms_as_element_x_y_z_spin": ["Hf 0.48 0.79 0.88 -0.05", "O 1.90 1.54 -0.44 -0.05", "O 1.91 -0.42 1.82 -0.03", "O -0.58 1.92 2.33 -0.04", "O -0.82 1.97 -0.44 0.01", "Y 0.64 -2.38 -1.99 0.10", "Y -1.92 0.54 -2.01 0.12", "O -0.79 -0.78 1.92 0.06", "Y -2.05 -1.96 0.47 0.09", "O -0.60 -3.60 -0.44 0.00", "O -3.32 -0.41 -0.56 0.05"]}, "spin_on_all_atoms_by_element": {"HSE06": {"Hf": -0.05, "O": 0.37, "Y": 0.68}, "DD-PBE0": {"Hf": -0.05, "O": 0.38, "Y": 0.67}, "r²SCAN": {"Hf": -0.03, "O": 0.39, "Y": 0.65}, "PBEsol": {"Hf": -0.06, "O": 0.37, "Y": 0.69}}, "isotopes": {"¹⁷⁷Hf": {"I": "7/2", "γ/2π_MHz/T": 1.728, "Q_barn": 3.37, "natural_abundance_percent": 18.6, "tests_on_radicals": {"with pure d spin": "none", "with s-like spin": {"all_electron_a_in_HSE06_MHz": 511, "VASP's_error_percent": {"HSE06": 10, "r²SCAN": 10, "PBEsol": 12}}, "VASP's_error_in_b_in_HSE06_percent": -7}}, "⁸⁹Y": {"I": "1/2", "γ/2π_MHz/T": -2.095, "natural_abundance_percent": 100.0, "tests_on_radicals": {"with pure d spin": "none", "with s-like spin": {"all_electron_a_in_HSE06_MHz": -782, "VASP's_error_percent": {"HSE06": 3, "r²SCAN": 4, "PBEsol": 3}}, "VASP's_error_in_b_in_HSE06_percent": 8}}, "¹⁷O": {"I": "5/2", "γ/2π_MHz/T": -5.774, "Q_barn": -0.0256, "natural_abundance_percent": 0.038, "tests_on_radicals": {"with s-like spin": {"all_electron_a_in_HSE06_MHz": -275, "VASP's_error_percent": {"HSE06": 3, "r²SCAN": 15, "PBEsol": 6}}, "with pure p spin": {"all_electron_a_in_HSE06_MHz": -58.8, "VASP's_error_percent": {"HSE06": 5, "r²SCAN": 69, "PBEsol": 19}}, "VASP's_error_in_b_in_HSE06_percent": 2}}}, "about_the_shells": "No symmetry was imposed on the runs. The approximate point group has those of the crystal's operations that keep the nearby atoms within 0.07 Å (0.2 Å in a flexible network, if its bonds match), and the main spins and their couplings within 15%, in HSE06 or on a mesh if one was run. Spins and tensors are averaged over it, since the supercell and its k-point often have less symmetry than the defect. Where they split like nuclei by more than that, the group found is too low. A shell is the nuclei of one element that lie about as far from the defect's middle and whose principal values match within about 5% of the largest, by symmetry or by chance. Its values are their mean, and its place, neighbours and axis are those of one of them. Only the defect's own atoms, those with the most spin and the most strongly coupled are given, and none that lies nearly as close to the defect's image in the next cell. The values are for one frozen structure, whose spin can be gathered on fewer atoms than ESR finds. A real centre that hops or tunnels between like distortions shows their average, and one on another of the host's sites may differ.", "approximate_point_group": "C1", "shells": [{"nucleus": "¹⁷⁷Hf", "count": 1, "role": "the defect's own", "place_Å": "0.48 0.79 0.88", "from_the_nearest_atom_with_the_most_spin_Å": 3.54, "neighbours": "5 O at 2.08 to 2.27 Å", "spin_on_each_atom": {"HSE06": -0.05, "DD-PBE0": -0.048, "r²SCAN": -0.033, "PBEsol": -0.057}, "spin_in_its_sphere_in_HSE06": {"s": 0.002, "p": -0.003, "d": -0.011}, "isotropic_a_MHz": {"HSE06": 64.6, "DD-PBE0": 68.1, "r²SCAN": 76.8, "PBEsol": 24.8}, "axial_b_MHz": {"HSE06": -7.42, "DD-PBE0": -7.57, "r²SCAN": -6.88, "PBEsol": -5.86}, "principal_values_in_HSE06_MHz": [73.2, 70.8, 49.7], "axis_of_b_in_HSE06": "0.59 0.69 0.42"}, {"nucleus": "⁸⁹Y", "count": 1, "role": "the one with the most spin in HSE06", "place_Å": "-2.09 0.51 3.29", "neighbours": "6 O at 2.28 to 2.35 Å", "spin_on_each_atom": {"HSE06": 0.167, "DD-PBE0": 0.166, "r²SCAN": 0.168, "PBEsol": 0.163}, "spin_in_its_sphere_in_HSE06": {"s": 0.009, "p": 0.019, "d": 0.085, "f": 0.003}, "isotropic_a_MHz": {"HSE06": -39.5, "DD-PBE0": -39.6, "r²SCAN": -36.7, "PBEsol": -42.0}, "axial_b_MHz": {"HSE06": -2.17, "DD-PBE0": -2.22, "r²SCAN": -2.14, "PBEsol": -2.06}, "principal_values_in_HSE06_MHz": [-43.8, -37.5, -37.2], "axis_of_b_in_HSE06": "0.54 0.61 0.58"}, {"nucleus": "⁸⁹Y", "count": 1, "place_Å": "-4.56 -2.35 3.30", "from_the_nearest_atom_with_the_most_spin_Å": 3.77, "neighbours": "6 O at 2.24 to 2.39 Å", "spin_on_each_atom": {"HSE06": 0.14, "DD-PBE0": 0.14, "r²SCAN": 0.137, "PBEsol": 0.131}, "spin_in_its_sphere_in_HSE06": {"s": 0.006, "p": 0.022, "d": 0.064, "f": 0.005}, "isotropic_a_MHz": {"HSE06": -23.3, "DD-PBE0": -23.6, "r²SCAN": -20.3, "PBEsol": -23.6}, "axial_b_MHz": {"HSE06": -3.07, "DD-PBE0": -3.12, "r²SCAN": -3.26, "PBEsol": -2.88}, "principal_values_in_HSE06_MHz": [-29.4, -20.8, -19.7], "axis_of_b_in_HSE06": "-0.52 -0.51 0.69"}, {"nucleus": "⁸⁹Y", "count": 1, "place_Å": "-4.92 0.51 0.79", "from_the_nearest_atom_with_the_most_spin_Å": 3.77, "neighbours": "6 O at 2.23 to 2.39 Å", "spin_on_each_atom": {"HSE06": 0.138, "DD-PBE0": 0.138, "r²SCAN": 0.135, "PBEsol": 0.131}, "spin_in_its_sphere_in_HSE06": {"s": 0.005, "p": 0.021, "d": 0.064, "f": 0.004}, "isotropic_a_MHz": {"HSE06": -22.0, "DD-PBE0": -22.3, "r²SCAN": -18.7, "PBEsol": -22.3}, "axial_b_MHz": {"HSE06": -2.92, "DD-PBE0": -2.97, "r²SCAN": -3.1, "PBEsol": -2.75}, "principal_values_in_HSE06_MHz": [-27.9, -19.6, -18.6], "axis_of_b_in_HSE06": "-0.49 0.70 -0.52"}, {"nucleus": "⁸⁹Y", "count": 1, "place_Å": "-1.92 0.54 -2.01", "from_the_nearest_atom_with_the_most_spin_Å": 5.3, "neighbours": "5 O at 2.23 to 2.39 Å", "spin_on_each_atom": {"HSE06": 0.116, "DD-PBE0": 0.115, "r²SCAN": 0.108, "PBEsol": 0.113}, "spin_in_its_sphere_in_HSE06": {"s": 0.005, "p": 0.006, "d": 0.07, "f": 0.001}, "isotropic_a_MHz": {"HSE06": -18.1, "DD-PBE0": -17.9, "r²SCAN": -13.5, "PBEsol": -18.7}, "axial_b_MHz": {"HSE06": -2.21, "DD-PBE0": -2.28, "r²SCAN": -2.24, "PBEsol": -1.79}, "principal_values_in_HSE06_MHz": [-22.6, -18.1, -13.8]}, {"nucleus": "¹⁷O", "count": 1, "place_Å": "-5.91 -0.79 2.39", "from_the_nearest_atom_with_the_most_spin_Å": 4.13, "neighbours": "4 Y at 2.23 to 2.28 Å", "spin_on_each_atom": {"HSE06": 0.062, "DD-PBE0": 0.063, "r²SCAN": 0.061, "PBEsol": 0.057}, "spin_in_its_sphere_in_HSE06": {"s": 0.002, "p": 0.013}, "isotropic_a_MHz": {"HSE06": -14.0, "DD-PBE0": -14.4, "r²SCAN": -15.9, "PBEsol": -11.5}, "core's_part_of_a_in_HSE06_MHz": 2.1, "axial_b_MHz": {"HSE06": -3.37, "DD-PBE0": -3.46, "r²SCAN": -3.74, "PBEsol": -2.88}, "principal_values_in_HSE06_MHz": [-20.8, -10.8, -10.4], "axis_of_b_in_HSE06": "0.95 -0.15 -0.26", "quadrupole_coupling_eQVzz/h_MHz": {"HSE06": -0.88, "DD-PBE0": -0.88, "r²SCAN": -0.94, "PBEsol": -0.87}, "η_in_HSE06": 0.77}, {"nucleus": "⁸⁹Y", "count": 1, "place_Å": "0.74 3.53 3.29", "from_the_nearest_atom_with_the_most_spin_Å": 4.14, "neighbours": "6 O at 2.24 to 2.38 Å", "spin_on_each_atom": {"HSE06": -0.115, "DD-PBE0": -0.117, "r²SCAN": -0.11, "PBEsol": -0.091}, "spin_in_its_sphere_in_HSE06": {"s": -0.004, "p": -0.018, "d": -0.057, "f": -0.004}, "isotropic_a_MHz": {"HSE06": 15.6, "DD-PBE0": 16.1, "r²SCAN": 12.9, "PBEsol": 12.0}, "axial_b_MHz": {"HSE06": 2.54, "DD-PBE0": 2.61, "r²SCAN": 2.68, "PBEsol": 2.02}, "principal_values_in_HSE06_MHz": [20.7, 13.6, 12.6], "axis_of_b_in_HSE06": "-0.52 0.48 0.70"}, {"nucleus": "⁸⁹Y", "count": 1, "place_Å": "0.64 -2.38 -1.99", "from_the_nearest_atom_with_the_most_spin_Å": 6.61, "neighbours": "5 O at 2.25 to 2.36 Å", "spin_on_each_atom": {"HSE06": 0.096, "DD-PBE0": 0.097, "r²SCAN": 0.085, "PBEsol": 0.08}, "spin_in_its_sphere_in_HSE06": {"s": -0.002, "p": 0.011, "d": 0.053, "f": 0.002}, "isotropic_a_MHz": {"HSE06": 13.2, "DD-PBE0": 13.3, "r²SCAN": 16.8, "PBEsol": 12.3}, "axial_b_MHz": {"HSE06": -4.04, "DD-PBE0": -4.12, "r²SCAN": -4.13, "PBEsol": -3.36}, "principal_values_in_HSE06_MHz": [20.1, 14.4, 5.15], "axis_of_b_in_HSE06": "0.62 -0.31 0.72"}], "agreement_between_methods": {"about": "Each is against HSE06. The overlap is 1 − Σ|s − s′|/Σ(|s| + |s′|) over all atoms, and is 1 where their spins are the same. The counts and the mean are over the shells above that have a principal value of 5 MHz or more in HSE06, and the mean is of the changes' sizes, in the principal value whose axis lies nearest to that of HSE06's largest. DD-PBE0 has nearly HSE06's share of exact exchange in this host, so their agreement is little test.", "DD-PBE0": {"overlap_of_the_atoms'_spins": 0.99, "shells_with_the_same_sign_of_a": "8 of 8", "same_strongest_shell": true, "mean_change_in_the_largest_principal_value_percent": 2}, "r²SCAN": {"overlap_of_the_atoms'_spins": 0.97, "shells_with_the_same_sign_of_a": "8 of 8", "same_strongest_shell": true, "mean_change_in_the_largest_principal_value_percent": 13}, "PBEsol": {"overlap_of_the_atoms'_spins": 0.92, "shells_with_the_same_sign_of_a": "8 of 8", "same_strongest_shell": false, "mean_change_in_the_largest_principal_value_percent": 14}}, "host_crystal": {"space_group": "Ia-3", "primitive_cell_Å": ["5.3045 5.3045 5.3045", "5.3045 -5.3045 -5.3045", "-5.3045 5.3045 -5.3045"], "supercell_matrix": [[-1, 1, 0], [0, -1, 1], [1, 2, 1]], "nearest_image_Å": 15}, "run_times": ["a rough start in PBEsol or PBEsol+U, an HSE06 relaxation, and the couplings in HSE06 and then in the three other methods, in VASP (159 atoms): 6,048 s on 32 vCPUs (Intel Xeon)."]}